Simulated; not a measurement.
{"series": "The ions of RhF₃₋ₙ(NH2)ₙ, in the gas", "what_changes": "the number of F ligands that NH2 replaces, n", "about": "These values are gathered from the members' own records, and the series may have further members that aren't given here. A pair of members is compared in the methods that have both. The methods disagree on it if two put it in opposite orders, each by more than any stated margin, and it's otherwise too close to tell if one is within that margin. Signs are counted likewise. A percentage is null where the mean size is within the margin. Agreement between methods doesn't show that they're right.", "quantities": [{"quantity": "the vertical ionisation energy, in eV", "methods_and_checks": ["Single points in PySCF, in a triple-zeta basis with diffuse functions (quadruple zeta for CCSD(T)), on ωB97X-D3(BJ) structures, with a shared spin–orbit shift and, unless the value is vertical, zero-point energy. A member may never have been made. The check that follows covers only the members that are marked as within it. On 24 measured vertical ionisation energies of transition metals' compounds (d⁰ and d¹⁰ halides and oxides, metallocenes and two carbonyls), ωB97M-V is off by a mean of 0.22 eV (2.3%), which passes the limit of 5% that was set beforehand, as do its trends."], "members": [{"member": "RhF3", "ωB97M-V": 11.79, "PBE0-D3(BJ)": 11.54, "r²SCAN-D4": 11.15, "B2GP-PLYP-D3(BJ)": 11.57, "CCSD(T)": 11.64}, {"member": "RhF2(NH2)", "note": "The methods disagree on the spin of RhF2(NH2): the singlet is lower in B2GP-PLYP-D3(BJ), by up to 0.12 eV. The relaxed RhF2(NH2) is taken as the triplet in every method.", "ωB97M-V": 10.13, "PBE0-D3(BJ)": 9.94, "r²SCAN-D4": 9.61, "B2GP-PLYP-D3(BJ)": 10.22, "CCSD(T)": 10.17}, {"member": "Rh(NH2)3", "ωB97M-V": 7.93, "PBE0-D3(BJ)": 7.73, "r²SCAN-D4": 7.57, "B2GP-PLYP-D3(BJ)": 7.78, "CCSD(T)": 7.9}], "agreement": {"margin": 0.05, "all methods": {"on_each_member's_sign": {"agree": 3, "disagree": 0}, "on_each_pair's_order": {"agree": 3, "disagree": 0}}, "PBE0-D3(BJ) against ωB97M-V": {"on_each_member's_sign": {"agree": 3, "disagree": 0}, "on_each_pair's_order": {"agree": 3, "disagree": 0}, "mean_difference": -0.213, "mean_absolute_difference_as_percent_of_the_mean_size": 2.1, "mean_absolute_difference_in_changes_between_members_as_percent_of_their_mean_size": 1.6}, "r²SCAN-D4 against ωB97M-V": {"on_each_member's_sign": {"agree": 3, "disagree": 0}, "on_each_pair's_order": {"agree": 3, "disagree": 0}, "mean_difference": -0.507, "mean_absolute_difference_as_percent_of_the_mean_size": 5.1, "mean_absolute_difference_in_changes_between_members_as_percent_of_their_mean_size": 7.3}, "B2GP-PLYP-D3(BJ) against ωB97M-V": {"on_each_member's_sign": {"agree": 3, "disagree": 0}, "on_each_pair's_order": {"agree": 3, "disagree": 0}, "mean_difference": -0.0933, "mean_absolute_difference_as_percent_of_the_mean_size": 1.5, "mean_absolute_difference_in_changes_between_members_as_percent_of_their_mean_size": 8.0}, "CCSD(T) against ωB97M-V": {"on_each_member's_sign": {"agree": 3, "disagree": 0}, "on_each_pair's_order": {"agree": 3, "disagree": 0}, "mean_difference": -0.0467, "mean_absolute_difference_as_percent_of_the_mean_size": 0.7, "mean_absolute_difference_in_changes_between_members_as_percent_of_their_mean_size": 4.9}}}, {"quantity": "the adiabatic ionisation energy, in eV", "methods_and_checks": ["Single points in PySCF, in a triple-zeta basis with diffuse functions (quadruple zeta for CCSD(T)), on ωB97X-D3(BJ) structures, with a shared spin–orbit shift and, unless the value is vertical, zero-point energy. A member may never have been made. Each ion has the lowest form that any start reached. Other isomers weren't searched for, and may lie lower. The check that follows covers only the members that are marked as within it. On 23 measured adiabatic ionisation energies of transition metals' compounds (small oxides, carbonyls, Cp compounds and three monofluorides), ωB97M-V is off by a mean of 0.22 eV (2.9%), which passes the limit of 5% that was set beforehand, as do its trends."], "members": [{"member": "RhF3", "note": "The methods disagree on the spin of RhF3⁺: the quartet is lower in PBE0-D3(BJ) and r²SCAN-D4, by up to 0.16 eV. The relaxed RhF3⁺ is taken as the doublet in every method. In r²SCAN-D4 the adiabatic ionisation energy is above the vertical one, by up to 0.13 eV in electronic energy, which a method's own lowest structures and states couldn't give. These are single points on ωB97X-D3(BJ)'s, so at least one of the two values is poor there.", "ωB97M-V": 11.64, "PBE0-D3(BJ)": 11.52, "r²SCAN-D4": 11.28, "B2GP-PLYP-D3(BJ)": 11.42, "CCSD(T)": 11.55}, {"member": "RhF2(NH2)", "note": "The methods disagree on the spin of RhF2(NH2): the singlet is lower in B2GP-PLYP-D3(BJ), by up to 0.12 eV. The relaxed RhF2(NH2) is taken as the triplet in every method. The doublet of RhF2(NH2)⁺ lies too close to its quartet to be sure of its spin.", "ωB97M-V": 9.81, "PBE0-D3(BJ)": 9.62, "r²SCAN-D4": 9.39, "B2GP-PLYP-D3(BJ)": 9.88, "CCSD(T)": 9.82}, {"member": "Rh(NH2)3", "ωB97M-V": 7.95, "PBE0-D3(BJ)": 7.75, "r²SCAN-D4": 7.6, "B2GP-PLYP-D3(BJ)": 7.81, "CCSD(T)": 7.93}], "agreement": {"margin": 0.05, "all methods": {"on_each_member's_sign": {"agree": 3, "disagree": 0}, "on_each_pair's_order": {"agree": 3, "disagree": 0}}, "PBE0-D3(BJ) against ωB97M-V": {"on_each_member's_sign": {"agree": 3, "disagree": 0}, "on_each_pair's_order": {"agree": 3, "disagree": 0}, "mean_difference": -0.17, "mean_absolute_difference_as_percent_of_the_mean_size": 1.7, "mean_absolute_difference_in_changes_between_members_as_percent_of_their_mean_size": 2.2}, "r²SCAN-D4 against ωB97M-V": {"on_each_member's_sign": {"agree": 3, "disagree": 0}, "on_each_pair's_order": {"agree": 3, "disagree": 0}, "mean_difference": -0.377, "mean_absolute_difference_as_percent_of_the_mean_size": 3.8, "mean_absolute_difference_in_changes_between_members_as_percent_of_their_mean_size": 1.9}, "B2GP-PLYP-D3(BJ) against ωB97M-V": {"on_each_member's_sign": {"agree": 3, "disagree": 0}, "on_each_pair's_order": {"agree": 3, "disagree": 0}, "mean_difference": -0.0967, "mean_absolute_difference_as_percent_of_the_mean_size": 1.5, "mean_absolute_difference_in_changes_between_members_as_percent_of_their_mean_size": 7.9}, "CCSD(T) against ωB97M-V": {"on_each_member's_sign": {"agree": 3, "disagree": 0}, "on_each_pair's_order": {"agree": 3, "disagree": 0}, "mean_difference": -0.0333, "mean_absolute_difference_as_percent_of_the_mean_size": 0.4, "mean_absolute_difference_in_changes_between_members_as_percent_of_their_mean_size": 2.7}}}, {"quantity": "the adiabatic electron affinity, in eV", "methods_and_checks": ["Single points in PySCF, in a triple-zeta basis with diffuse functions (quadruple zeta for CCSD(T)), on ωB97X-D3(BJ) structures, with a shared spin–orbit shift and, unless the value is vertical, zero-point energy. A member may never have been made. Each ion has the lowest form that any start reached. Other isomers weren't searched for, and may lie lower. The check that follows covers only the members that are marked as within it. On 36 measured adiabatic electron affinities of transition metals' compounds (mostly oxides and carbonyls, with only two halides), ωB97M-V is off by a mean of 0.20 eV (9.8%), which passes the limit of 12% that was set beforehand, as do its trends."], "members": [{"member": "RhF3", "note": "The methods disagree on the spin of RhF3⁻: the quartet is lower in B2GP-PLYP-D3(BJ), by up to 0.04 eV. The relaxed RhF3⁻ is taken as the doublet in every method.", "ωB97M-V": 3.72, "PBE0-D3(BJ)": 3.38, "r²SCAN-D4": 3.14, "B2GP-PLYP-D3(BJ)": 3.53, "CCSD(T)": 3.59}, {"member": "RhF2(NH2)", "note": "The methods disagree on the spin of RhF2(NH2): the singlet is lower in B2GP-PLYP-D3(BJ), by up to 0.12 eV. The relaxed RhF2(NH2) is taken as the triplet in every method.", "ωB97M-V": 2.71, "PBE0-D3(BJ)": 2.49, "r²SCAN-D4": 2.36, "B2GP-PLYP-D3(BJ)": 2.69, "CCSD(T)": 2.71}, {"member": "Rh(NH2)3", "ωB97M-V": 0.72, "PBE0-D3(BJ)": 0.53, "r²SCAN-D4": 0.47, "B2GP-PLYP-D3(BJ)": 0.46, "CCSD(T)": 0.63}], "agreement": {"margin": 0.05, "all methods": {"on_each_member's_sign": {"agree": 3, "disagree": 0}, "on_each_pair's_order": {"agree": 3, "disagree": 0}}, "PBE0-D3(BJ) against ωB97M-V": {"on_each_member's_sign": {"agree": 3, "disagree": 0}, "on_each_pair's_order": {"agree": 3, "disagree": 0}, "mean_difference": -0.25, "mean_absolute_difference_as_percent_of_the_mean_size": 10.5, "mean_absolute_difference_in_changes_between_members_as_percent_of_their_mean_size": 5.0}, "r²SCAN-D4 against ωB97M-V": {"on_each_member's_sign": {"agree": 3, "disagree": 0}, "on_each_pair's_order": {"agree": 3, "disagree": 0}, "mean_difference": -0.393, "mean_absolute_difference_as_percent_of_the_mean_size": 16.5, "mean_absolute_difference_in_changes_between_members_as_percent_of_their_mean_size": 11.0}, "B2GP-PLYP-D3(BJ) against ωB97M-V": {"on_each_member's_sign": {"agree": 3, "disagree": 0}, "on_each_pair's_order": {"agree": 3, "disagree": 0}, "mean_difference": -0.157, "mean_absolute_difference_as_percent_of_the_mean_size": 6.6, "mean_absolute_difference_in_changes_between_members_as_percent_of_their_mean_size": 8.0}, "CCSD(T) against ωB97M-V": {"on_each_member's_sign": {"agree": 3, "disagree": 0}, "on_each_pair's_order": {"agree": 3, "disagree": 0}, "mean_difference": -0.0733, "mean_absolute_difference_as_percent_of_the_mean_size": 3.1, "mean_absolute_difference_in_changes_between_members_as_percent_of_their_mean_size": 4.3}}}, {"quantity": "the peak of the total cross section for ionisation by electrons, in Å²", "methods_and_checks": ["The binary-encounter-Bethe (BEB) model, on PySCF's Hartree–Fock orbitals with its threshold moved to DFT's ionisation energy, or on G₀W₀'s levels from ωB97X-D3(BJ). Both have core potentials beyond Ne. On 1 measured peak cross section of a transition metal's compound, BEB on Hartree–Fock's levels is off by 0.30 Å² (2.0%), but that is too few to judge."], "members": [{"member": "RhF3", "BEB on Hartree–Fock's levels": 6.72, "BEB on G₀W₀'s levels": 8.65}, {"member": "RhF2(NH2)", "note": "The methods disagree on the spin of RhF2(NH2): the singlet is lower in B2GP-PLYP-D3(BJ), by up to 0.12 eV. The relaxed RhF2(NH2) is taken as the triplet in every method.", "BEB on Hartree–Fock's levels": 8.93, "BEB on G₀W₀'s levels": 10.9}, {"member": "Rh(NH2)3", "BEB on Hartree–Fock's levels": 13.4, "BEB on G₀W₀'s levels": 16.4}], "agreement": {"BEB on G₀W₀'s levels against BEB on Hartree–Fock's levels": {"on_each_member's_sign": {"agree": 3, "disagree": 0}, "on_each_pair's_order": {"agree": 3, "disagree": 0}, "mean_difference": 2.3, "mean_absolute_difference_as_percent_of_the_mean_size": 23.8, "mean_absolute_difference_in_changes_between_members_as_percent_of_their_mean_size": 16.0}}}, {"quantity": "the mean static electronic polarisability, in Å³", "methods_and_checks": ["ωB97M-V without its VV10 term, in PySCF, with all electrons in x2c-TZVPPall and diffuse functions. The polarisability is the electronic part alone, from the dipole in small static fields. The check that follows covers only the members that are marked as within it. On 16 measured polarisabilities (of hydrides, halides, three metallocenes and OsO4), ωB97M-V is off by a mean of 0.31 Å³ (3.6%), which passes the limit of 6% that was set beforehand, as do its trends."], "members": [{"member": "RhF3", "ωB97M-V": 5.33}, {"member": "RhF2(NH2)", "note": "The methods disagree on the spin of RhF2(NH2): the singlet is lower in B2GP-PLYP-D3(BJ), by up to 0.12 eV. The relaxed RhF2(NH2) is taken as the triplet in every method.", "ωB97M-V": 7.0}, {"member": "Rh(NH2)3", "ωB97M-V": 10.7}]}]}